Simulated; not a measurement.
{"material": "monolayer GaS on RuAl(110)", "family": "contacts to monolayer semiconductors", "design": {"channel": "GaS", "contact": "RuAl", "face": null}, "system": "monolayer GaS on RuAl(110)", "channel": "GaS", "contact": "RuAl", "contact_structure": "B2", "contact_face": "(110)", "method": "One unstrained sheet on a slab of the contact, relaxed in r²SCAN+rVV10 by our DFT code, with 0.1 eV of Gaussian smearing, from a structure that the learned potential PET-MAD had chosen and relaxed. The free sheet's HSE06 band edges, with spin–orbit shifts from r²SCAN in VASP, are placed by the electrostatic potential at the sheet's innermost atoms. The values are the cells' weighted mean.", "check_against_measurements": {"summary": "Against published spectra of 18 monolayers on clean conductors (such as those of Bruix et al.), hole barriers were 0.20 eV off (root mean square, and 0.64 at worst), and the change from one channel to another 0.13 eV off, while three monolayer transistors' electron barriers (Xing et al. and Liu et al.) were 0.16 to 0.63 eV under the calculated ones. The change from one contact to another is much less sure: in those spectra it was 0.23 eV off, no better than predicting no change (0.20), and in devices, mostly of thicker flakes that were calculated as one sheet, it was 0.34 eV off against 0.42, a gain that rests on one laboratory's series, with only 5 of 14 large calculated changes measured at half their size or more. One more measured contact gave no result, as its relaxation didn't settle. A later comparison, with one spectrum each of MoSSe, WSSe, PtTe₂, phosphorene, arsenene and PbI₂ (such as that of Sakano et al.), was worse: their hole barriers were 0.38 eV off (0.73 for phosphorene), and a change of channel 0.41 eV, against 0.73 for predicting none. Beyond those, only the dichalcogenides of Mo and W, PtSe₂, InSe and GaSe were compared. The other properties, the metallic compounds and most of the other contacts weren't.", "properties": {"electron barrier": {"bar": "missed, with an error of 0.23 eV in a change of contact in spectra, against 0.20 for predicting no change, though it met the bar in devices and, over all the spectra, for a change of channel", "least_change_taken_as_resolved": "0.45 eV"}, "hole barrier": {"bar": "missed, with an error of 0.23 eV in a change of contact in spectra, against 0.20 for predicting no change, though it met the bar in devices and, over all the spectra, for a change of channel", "least_change_taken_as_resolved": "0.45 eV"}}, "failed": {"a barrier's change between two contacts, against spectra": "an error in a change of 0.23 eV, against a bar of 0.40 and 0.20 for predicting no change, though it beat that against devices"}}, "limits": "This is an ideal, clean and static contact to an undoped sheet, unlike a metal that is evaporated straight onto one. The free sheet's edges are moved rigidly, which leaves out the contact's screening of the gap and the mixing of their states. Barriers read from transistors can be far lower. Only pure Fe, Co and Ni have spin, and no charge density wave is looked for, though a contact's free top layer can relax into one. The sheet can shift one thin slab's work function by up to about 0.3 eV.", "caution": "Some of these results are doubtful; see the notes after them.", "definitions": "The electron barrier is the sheet's conduction edge less the Fermi level, and the hole barrier the Fermi level less its valence edge. The spacing is between the two facing planes of atoms. The work of separation parts the two without letting either relax.", "free_sheet": {"structure": "GaSe type", "lattice_A": [3.576, 3.576], "ionisation_energy_eV": 6.808, "electron_affinity_eV": 3.534}, "values": {"electron_barrier_eV": 0.879, "hole_barrier_eV": 2.395, "work_function_of_slab_underside_eV": 4.84, "vacuum_level_change_on_adding_sheet_eV": -0.435, "rigid_work_of_separation_J_per_m2": 1.328, "spacing_between_outer_planes_A": 2.354}, "cells": [{"contact_thickness": "5 planes", "contact_strains": [0.0405, -0.0088], "area_A2": 77.52, "weight": 0.5, "values": {"electron_barrier_eV": 0.888, "hole_barrier_eV": 2.387, "work_function_of_slab_underside_eV": 4.843, "vacuum_level_change_on_adding_sheet_eV": -0.431, "rigid_work_of_separation_J_per_m2": 1.33, "spacing_between_outer_planes_A": 2.354}, "largest_force_eV_per_A": 0.013, "structure_from_learned_potential": {"cell_A": [[0.0, 6.194, 0.0], [-12.516, -3.097, 0.0], [0.0, 0.0, 29.382]], "symbols": ["Ga", "Ga", "S", "S", "Ga", "Ga", "S", "S", "Ga", "Ga", "S", "S", "Ga", "Ga", "S", "S", "Ga", "Ga", "S", "S", "Ga", "Ga", "S", "S", "Ga", "Ga", "S", "S", "Ru", "Ru", "Ru", "Ru", "Ru", "Ru", "Al", "Al", "Al", "Al", "Al", "Al", "Ru", "Ru", "Ru", "Ru", "Ru", "Ru", "Al", "Al", "Al", "Al", "Al", "Al", "Ru", "Ru", "Ru", "Ru", "Ru", "Ru", "Al", "Al", "Al", "Al", "Al", "Al", "Ru", "Ru", "Ru", "Ru", "Ru", "Ru", "Al", "Al", "Al", "Al", "Al", "Al", "Ru", "Ru", "Ru", "Ru", "Ru", "Ru", "Al", "Al", "Al", "Al", "Al", "Al"], "positions_A": [[-15.478, 4.152, 21.195], [-15.429, 4.12, 18.727], [-15.53, 6.213, 22.291], [-15.664, 6.179, 17.622], [-11.897, 4.15, 21.246], [-11.854, 4.139, 18.784], [-11.956, 6.232, 22.292], [-12.006, 6.19, 17.668], [-13.758, 7.249, 21.197], [-13.805, 7.22, 18.728], [-13.711, 9.31, 22.295], [-13.566, 9.278, 17.621], [-8.362, 4.153, 21.306], [-8.363, 4.131, 18.857], [-8.36, 6.25, 22.317], [-8.36, 6.189, 17.712], [-10.16, 7.278, 21.234], [-10.174, 7.244, 18.76], [-10.151, 9.313, 22.382], [-10.061, 9.293, 17.586], [-4.827, 4.146, 21.235], [-4.87, 4.135, 18.771], [-4.767, 6.228, 22.285], [-4.71, 6.189, 17.662], [-6.561, 7.277, 21.231], [-6.546, 7.24, 18.757], [-6.572, 9.312, 22.377], [-6.672, 9.29, 17.585], [-0.055, -0.008, 15.437], [-4.225, -0.005, 15.406], [-8.347, -0.002, 15.42], [0.052, 3.092, 15.408], [-4.116, 3.089, 15.436], [-8.34, 3.097, 15.509], [-10.423, 1.524, 15.168], [-2.091, 4.646, 15.179], [-6.269, 4.672, 15.174], [-10.423, -1.522, 15.174], [-2.083, 1.549, 15.179], [-6.269, 1.524, 15.168], [-10.43, 3.097, 13.218], [-2.086, 0.0, 13.218], [-6.258, 0.0, 13.218], [-10.43, 0.0, 13.218], [-2.086, 3.097, 13.218], [-6.258, 3.097, 13.218], [-8.344, 1.548, 13.259], [-12.516, 1.548, 13.259], [-4.172, 4.645, 13.259], [-8.344, -1.548, 13.259], [-12.516, -1.548, 13.259], [-4.172, 1.548, 13.259], [-8.344, 3.097, 11.147], [-12.516, 3.097, 11.147], [-4.172, 0.0, 11.147], [-8.344, 0.0, 11.147], [-12.516, 0.0, 11.147], [-4.172, 3.097, 11.147], [-6.258, 1.548, 11.142], [-10.43, 1.548, 11.142], [-2.086, 4.645, 11.142], [-6.258, 4.645, 11.142], [-10.43, -1.548, 11.142], [-2.086, 1.548, 11.142], [-6.258, 3.097, 9.079], [-10.43, 3.097, 9.079], [-2.086, 0.0, 9.079], [-6.258, 0.0, 9.079], [-10.43, 0.0, 9.079], [-2.086, 3.097, 9.079], [-4.172, 1.548, 9.05], [-8.344, 1.548, 9.05], [0.0, 4.645, 9.05], [-4.172, 4.645, 9.05], [-8.344, -1.548, 9.05], [0.0, 1.548, 9.05], [-4.172, 3.097, 7.0], [-8.344, 3.097, 7.0], [0.0, 0.0, 7.0], [-4.172, 0.0, 7.0], [-8.344, 0.0, 7.0], [0.0, 3.097, 7.0], [-2.086, 1.548, 7.035], [-6.258, 1.548, 7.035], [-10.43, 1.548, 7.035], [-2.086, 4.645, 7.035], [-6.258, -1.548, 7.035], [-10.43, -1.548, 7.035]]}, "structure_after_dft": {"cell_A": [[0.0, 6.194, 0.0], [-12.516, -3.097, 0.0], [0.0, 0.0, 29.382]], "symbols": ["Ga", "Ga", "S", "S", "Ga", "Ga", "S", "S", "Ga", "Ga", "S", "S", "Ga", "Ga", "S", "S", "Ga", "Ga", "S", "S", "Ga", "Ga", "S", "S", "Ga", "Ga", "S", "S", "Ru", "Ru", "Ru", "Ru", "Ru", "Ru", "Al", "Al", "Al", "Al", "Al", "Al", "Ru", "Ru", "Ru", "Ru", "Ru", "Ru", "Al", "Al", "Al", "Al", "Al", "Al", "Ru", "Ru", "Ru", "Ru", "Ru", "Ru", "Al", "Al", "Al", "Al", "Al", "Al", "Ru", "Ru", "Ru", "Ru", "Ru", "Ru", "Al", "Al", "Al", "Al", "Al", "Al", "Ru", "Ru", "Ru", "Ru", "Ru", "Ru", "Al", "Al", "Al", "Al", "Al", "Al"], "positions_A": [[-15.464, 4.112, 21.184], [-15.437, 4.147, 18.739], [-15.535, 6.171, 22.27], [-15.663, 6.201, 17.616], [-11.882, 4.103, 21.23], [-11.849, 4.148, 18.79], [-11.96, 6.187, 22.259], [-12.011, 6.196, 17.657], [-13.767, 7.21, 21.184], [-13.793, 7.244, 18.738], [-13.698, 9.268, 22.274], [-13.567, 9.298, 17.614], [-8.359, 4.113, 21.304], [-8.36, 4.155, 18.878], [-8.357, 6.207, 22.304], [-8.356, 6.183, 17.68], [-10.157, 7.228, 21.221], [-10.161, 7.234, 18.771], [-10.143, 9.261, 22.363], [-10.036, 9.287, 17.609], [-4.836, 4.103, 21.226], [-4.869, 4.149, 18.785], [-4.755, 6.186, 22.258], [-4.701, 6.198, 17.655], [-6.558, 7.227, 21.22], [-6.554, 7.235, 18.769], [-6.573, 9.261, 22.361], [-6.687, 9.288, 17.608], [-0.058, -0.01, 15.401], [-4.208, -0.003, 15.387], [-8.344, -0.0, 15.394], [0.034, 3.095, 15.387], [-4.115, 3.086, 15.399], [-8.342, 3.094, 15.482], [-10.431, 1.532, 15.144], [-2.094, 4.646, 15.157], [-6.259, 4.666, 15.153], [-10.429, -1.526, 15.152], [-2.078, 1.55, 15.157], [-6.257, 1.533, 15.145], [-10.43, 3.097, 13.186], [-2.086, 0.0, 13.186], [-6.258, 0.0, 13.186], [-10.43, 0.0, 13.186], [-2.086, 3.097, 13.186], [-6.258, 3.097, 13.186], [-8.344, 1.548, 13.275], [-12.516, 1.548, 13.275], [-4.172, 4.645, 13.275], [-8.344, -1.548, 13.275], [-12.516, -1.548, 13.275], [-4.172, 1.548, 13.275], [-8.344, 3.097, 11.16], [-12.516, 3.097, 11.16], [-4.172, 0.0, 11.16], [-8.344, 0.0, 11.16], [-12.516, 0.0, 11.16], [-4.172, 3.097, 11.16], [-6.258, 1.548, 11.138], [-10.43, 1.548, 11.138], [-2.086, 4.645, 11.138], [-6.258, 4.645, 11.138], [-10.43, -1.548, 11.138], [-2.086, 1.548, 11.138], [-6.258, 3.097, 9.094], [-10.43, 3.097, 9.094], [-2.086, 0.0, 9.094], [-6.258, 0.0, 9.094], [-10.43, 0.0, 9.094], [-2.086, 3.097, 9.094], [-4.172, 1.548, 9.076], [-8.344, 1.548, 9.076], [0.0, 4.645, 9.076], [-4.172, 4.645, 9.076], [-8.344, -1.548, 9.076], [0.0, 1.548, 9.076], [-4.172, 3.097, 7.017], [-8.344, 3.097, 7.017], [0.0, 0.0, 7.017], [-4.172, 0.0, 7.017], [-8.344, 0.0, 7.017], [0.0, 3.097, 7.017], [-2.086, 1.548, 7.044], [-6.258, 1.548, 7.044], [-10.43, 1.548, 7.044], [-2.086, 4.645, 7.044], [-6.258, -1.548, 7.044], [-10.43, -1.548, 7.044]]}}, {"contact_thickness": "6 planes", "contact_strains": [0.0405, -0.0088], "area_A2": 77.52, "weight": 0.5, "values": {"electron_barrier_eV": 0.871, "hole_barrier_eV": 2.403, "work_function_of_slab_underside_eV": 4.837, "vacuum_level_change_on_adding_sheet_eV": -0.439, "rigid_work_of_separation_J_per_m2": 1.326, "spacing_between_outer_planes_A": 2.354}, "largest_force_eV_per_A": 0.006, "structure_from_learned_potential": {"cell_A": [[0.0, 6.194, 0.0], [-12.516, -3.097, 0.0], [0.0, 0.0, 31.467]], "symbols": ["Ga", "Ga", "S", "S", "Ga", "Ga", "S", "S", "Ga", "Ga", "S", "S", "Ga", "Ga", "S", "S", "Ga", "Ga", "S", "S", "Ga", "Ga", "S", "S", "Ga", "Ga", "S", "S", "Ru", "Ru", "Ru", "Ru", "Ru", "Ru", "Al", "Al", "Al", "Al", "Al", "Al", "Ru", "Ru", "Ru", "Ru", "Ru", "Ru", "Al", "Al", "Al", "Al", "Al", "Al", "Ru", "Ru", "Ru", "Ru", "Ru", "Ru", "Al", "Al", "Al", "Al", "Al", "Al", "Ru", "Ru", "Ru", "Ru", "Ru", "Ru", "Al", "Al", "Al", "Al", "Al", "Al", "Ru", "Ru", "Ru", "Ru", "Ru", "Ru", "Al", "Al", "Al", "Al", "Al", "Al", "Ru", "Ru", "Ru", "Ru", "Ru", "Ru", "Al", "Al", "Al", "Al", "Al", "Al"], "positions_A": [[-15.481, 4.152, 23.28], [-15.434, 4.121, 20.811], [-15.533, 6.212, 24.375], [-15.663, 6.18, 19.706], [-11.899, 4.148, 23.33], [-11.858, 4.136, 20.869], [-11.958, 6.23, 24.376], [-12.007, 6.188, 19.753], [-13.761, 7.249, 23.281], [-13.805, 7.221, 20.812], [-13.714, 9.309, 24.38], [-13.571, 9.278, 19.704], [-8.366, 4.151, 23.388], [-8.366, 4.127, 20.938], [-8.363, 6.247, 24.402], [-8.363, 6.187, 19.797], [-10.162, 7.276, 23.32], [-10.176, 7.243, 20.844], [-10.153, 9.311, 24.467], [-10.066, 9.291, 19.669], [-4.83, 4.145, 23.319], [-4.871, 4.133, 20.855], [-4.769, 6.226, 24.369], [-4.713, 6.188, 19.747], [-6.564, 7.275, 23.316], [-6.548, 7.239, 20.841], [-6.576, 9.31, 24.461], [-6.673, 9.288, 19.668], [-0.055, -0.009, 17.52], [-4.226, -0.005, 17.489], [-8.347, -0.003, 17.503], [0.052, 3.092, 17.491], [-4.116, 3.088, 17.518], [-8.34, 3.095, 17.59], [-10.424, 1.525, 17.248], [-2.092, 4.646, 17.258], [-6.269, 4.672, 17.254], [-10.423, -1.522, 17.254], [-2.082, 1.55, 17.258], [-6.268, 1.524, 17.247], [-10.43, 3.097, 15.297], [-2.086, 0.0, 15.297], [-6.258, 0.0, 15.297], [-10.43, 0.0, 15.297], [-2.086, 3.097, 15.297], [-6.258, 3.097, 15.297], [-8.344, 1.548, 15.348], [-12.516, 1.548, 15.348], [-4.172, 4.645, 15.348], [-8.344, -1.548, 15.348], [-12.516, -1.548, 15.348], [-4.172, 1.548, 15.348], [-8.344, 3.097, 13.243], [-12.516, 3.097, 13.243], [-4.172, 0.0, 13.243], [-8.344, 0.0, 13.243], [-12.516, 0.0, 13.243], [-4.172, 3.097, 13.243], [-6.258, 1.548, 13.215], [-10.43, 1.548, 13.215], [-2.086, 4.645, 13.215], [-6.258, 4.645, 13.215], [-10.43, -1.548, 13.215], [-2.086, 1.548, 13.215], [-6.258, 3.097, 11.134], [-10.43, 3.097, 11.134], [-2.086, 0.0, 11.134], [-6.258, 0.0, 11.134], [-10.43, 0.0, 11.134], [-2.086, 3.097, 11.134], [-4.172, 1.548, 11.167], [-8.344, 1.548, 11.167], [0.0, 4.645, 11.167], [-4.172, 4.645, 11.167], [-8.344, -1.548, 11.167], [0.0, 1.548, 11.167], [-4.172, 3.097, 9.094], [-8.344, 3.097, 9.094], [0.0, 0.0, 9.094], [-4.172, 0.0, 9.094], [-8.344, 0.0, 9.094], [0.0, 3.097, 9.094], [-2.086, 1.548, 9.04], [-6.258, 1.548, 9.04], [-10.43, 1.548, 9.04], [-2.086, 4.645, 9.04], [-6.258, -1.548, 9.04], [-10.43, -1.548, 9.04], [-2.086, 3.097, 7.0], [-6.258, 3.097, 7.0], [-10.43, 3.097, 7.0], [-2.086, 0.0, 7.0], [-6.258, 0.0, 7.0], [-10.43, 0.0, 7.0], [0.0, 1.548, 7.046], [-4.172, 1.548, 7.046], [-8.344, 1.548, 7.046], [0.0, 4.645, 7.046], [-4.172, 4.645, 7.046], [-8.344, -1.548, 7.046]]}, "structure_after_dft": {"cell_A": [[0.0, 6.194, 0.0], [-12.516, -3.097, 0.0], [0.0, 0.0, 31.467]], "symbols": ["Ga", "Ga", "S", "S", "Ga", "Ga", "S", "S", "Ga", "Ga", "S", "S", "Ga", "Ga", "S", "S", "Ga", "Ga", "S", "S", "Ga", "Ga", "S", "S", "Ga", "Ga", "S", "S", "Ru", "Ru", "Ru", "Ru", "Ru", "Ru", "Al", "Al", "Al", "Al", "Al", "Al", "Ru", "Ru", "Ru", "Ru", "Ru", "Ru", "Al", "Al", "Al", "Al", "Al", "Al", "Ru", "Ru", "Ru", "Ru", "Ru", "Ru", "Al", "Al", "Al", "Al", "Al", "Al", "Ru", "Ru", "Ru", "Ru", "Ru", "Ru", "Al", "Al", "Al", "Al", "Al", "Al", "Ru", "Ru", "Ru", "Ru", "Ru", "Ru", "Al", "Al", "Al", "Al", "Al", "Al", "Ru", "Ru", "Ru", "Ru", "Ru", "Ru", "Al", "Al", "Al", "Al", "Al", "Al"], "positions_A": [[-15.465, 4.119, 23.274], [-15.438, 4.145, 20.83], [-15.537, 6.178, 24.359], [-15.663, 6.2, 19.708], [-11.882, 4.109, 23.32], [-11.848, 4.146, 20.88], [-11.962, 6.194, 24.349], [-12.009, 6.194, 19.745], [-13.768, 7.217, 23.275], [-13.794, 7.242, 20.831], [-13.699, 9.275, 24.364], [-13.57, 9.296, 19.706], [-8.361, 4.115, 23.388], [-8.363, 4.152, 20.961], [-8.359, 6.211, 24.387], [-8.358, 6.18, 19.764], [-10.16, 7.237, 23.311], [-10.163, 7.237, 20.861], [-10.144, 9.268, 24.456], [-10.04, 9.284, 19.686], [-4.839, 4.109, 23.316], [-4.873, 4.147, 20.875], [-4.758, 6.193, 24.347], [-4.706, 6.196, 19.743], [-6.559, 7.236, 23.309], [-6.554, 7.238, 20.859], [-6.576, 9.268, 24.452], [-6.688, 9.285, 19.688], [-0.059, -0.012, 17.488], [-4.21, -0.004, 17.474], [-8.345, -0.001, 17.481], [0.036, 3.095, 17.475], [-4.113, 3.086, 17.486], [-8.341, 3.093, 17.565], [-10.43, 1.531, 17.23], [-2.095, 4.646, 17.242], [-6.259, 4.666, 17.238], [-10.429, -1.526, 17.238], [-2.078, 1.55, 17.243], [-6.256, 1.532, 17.231], [-10.43, 3.097, 15.28], [-2.086, 0.0, 15.28], [-6.258, 0.0, 15.28], [-10.43, 0.0, 15.28], [-2.086, 3.097, 15.28], [-6.258, 3.097, 15.28], [-8.344, 1.548, 15.351], [-12.516, 1.548, 15.351], [-4.172, 4.645, 15.351], [-8.344, -1.548, 15.351], [-12.516, -1.548, 15.351], [-4.172, 1.548, 15.351], [-8.344, 3.097, 13.239], [-12.516, 3.097, 13.239], [-4.172, 0.0, 13.239], [-8.344, 0.0, 13.239], [-12.516, 0.0, 13.239], [-4.172, 3.097, 13.239], [-6.258, 1.548, 13.217], [-10.43, 1.548, 13.217], [-2.086, 4.645, 13.217], [-6.258, 4.645, 13.217], [-10.43, -1.548, 13.217], [-2.086, 1.548, 13.217], [-6.258, 3.097, 11.134], [-10.43, 3.097, 11.134], [-2.086, 0.0, 11.134], [-6.258, 0.0, 11.134], [-10.43, 0.0, 11.134], [-2.086, 3.097, 11.134], [-4.172, 1.548, 11.168], [-8.344, 1.548, 11.168], [0.0, 4.645, 11.168], [-4.172, 4.645, 11.168], [-8.344, -1.548, 11.168], [0.0, 1.548, 11.168], [-4.172, 3.097, 9.108], [-8.344, 3.097, 9.108], [0.0, 0.0, 9.108], [-4.172, 0.0, 9.108], [-8.344, 0.0, 9.108], [0.0, 3.097, 9.108], [-2.086, 1.548, 9.052], [-6.258, 1.548, 9.052], [-10.43, 1.548, 9.052], [-2.086, 4.645, 9.052], [-6.258, -1.548, 9.052], [-10.43, -1.548, 9.052], [-2.086, 3.097, 7.006], [-6.258, 3.097, 7.006], [-10.43, 3.097, 7.006], [-2.086, 0.0, 7.006], [-6.258, 0.0, 7.006], [-10.43, 0.0, 7.006], [0.0, 1.548, 7.055], [-4.172, 1.548, 7.055], [-8.344, 1.548, 7.055], [0.0, 4.645, 7.055], [-4.172, 4.645, 7.055], [-8.344, -1.548, 7.055]]}}], "notes_on_the_results": {"notes": ["the sheet is chemically bound, by over 1 J/m², so mixed states may lie in its gap, and the barriers only say where the free sheet's edges would lie"]}, "run_times": ["starting structure from the learned potential PET-MAD, 2 runs (88 to 100 atoms): 46 to 67 s each on 16 vCPUs (AMD EPYC).", "r²SCAN+rVV10 relaxation in our DFT code (88 atoms): 467 s on 16 vCPUs (AMD EPYC).", "r²SCAN+rVV10 single point in our DFT code, 2 runs (88 to 100 atoms): 104 to 238 s each on 60 vCPUs (AMD EPYC, Intel Xeon).", "r²SCAN+rVV10 single points on the whole and its two parts in our DFT code (88 atoms): 134 s on 16 vCPUs (AMD EPYC).", "r²SCAN+rVV10 relaxation in our DFT code (100 atoms): 371 s on 60 vCPUs (Intel Xeon).", "r²SCAN+rVV10 single points on the whole and its two parts in our DFT code (100 atoms): 324 s on 60 vCPUs (Intel Xeon)."]}